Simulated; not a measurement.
{"formula": "Ti4O7", "space_group": "P1", "property": "the gap in a hybrid made for molecules, with unscreened exchange at long range", "method": {"name": "a long-range corrected hybrid, starting from the crystal as relaxed in r²SCAN+U (U = 1.4 eV on Ti)", "program": "dft", "settings": {"hybrid": "CAM-B3LYP"}, "run_in": "CAM-B3LYP", "as_run": ["The DFT code calculated the crystal as relaxed in r²SCAN+U, with no atom moved and in its magnetic order, in CAM-B3LYP, which has 19% exact exchange at short range and 65% at long range, with parameters fitted to molecules."], "in_general": "CAM-B3LYP (Yanai et al., 2004) and LC-ωPBE (Vydrov and Scuseria, 2006) lack a crystal's screening. Spin–orbit coupling and zero-point motion are left out. Allowing for those, in our tests CAM-B3LYP's gaps were 1 to 3 eV too wide in semiconductors and main-group oxides, and LC-ωPBE's 4 to 5, reaching 5 and 7 with partly filled d shells. CAM-B3LYP was within about 1 eV in alkali halides and alkaline-earth fluorides. The DFT code gives the levels and the moments. Our own scripts find the band edges, taking levels between the k-mesh's points from a like hybrid of shorter range."}, "notes": ["The DFT code calculated the crystal as relaxed in r²SCAN+U, with no atom moved and in its magnetic order, in CAM-B3LYP, which has 19% exact exchange at short range and 65% at long range, with parameters fitted to molecules."], "structure": {"cell": {"a": 5.651, "b": 6.948, "c": 7.138, "alpha": 63.92, "beta": 71.25, "gamma": 75.47}, "sites": [["Ti", "1a", 0, 0, 0], ["Ti", "1a", 0.0019, 0.9982, 0.5052], ["Ti", "1a", 0.4323, 0.7323, 0.3201], ["Ti", "1a", 0.4498, 0.7482, 0.8139], ["Ti", "1a", 0.5157, 0.2787, 0.6556], ["Ti", "1a", 0.5365, 0.2651, 0.1543], ["Ti", "1a", 0.8978, 0.4734, 0.6713], ["Ti", "1a", 0.9143, 0.467, 0.1715], ["O", "1a", 0.0903, 0.701, 0.4903], ["O", "1a", 0.1259, 0.8873, 0.7602], ["O", "1a", 0.176, 0.2583, 0.7915], ["O", "1a", 0.2561, 0.4642, 0.0498], ["O", "1a", 0.3323, 0.8284, 0.0657], ["O", "1a", 0.3738, 0.0242, 0.3201], ["O", "1a", 0.5115, 0.4273, 0.3369], ["O", "1a", 0.5412, 0.5962, 0.6147], ["O", "1a", 0.6303, 0.9782, 0.6531], ["O", "1a", 0.6876, 0.2038, 0.8976], ["O", "1a", 0.7431, 0.5399, 0.9384], ["O", "1a", 0.802, 0.7434, 0.1792], ["O", "1a", 0.8828, 0.1532, 0.2176], ["O", "1a", 0.9146, 0.3208, 0.4752]], "relaxed_in": "r²SCAN+U (U = 1.4 eV on Ti)", "starting_structure": "a measured one from the Crystallography Open Database"}, "values": {"band_gap_by_CAM-B3LYP_in_eV": 4.4}, "notes_on_the_results": {"notes": ["Band gap (CAM-B3LYP): 4.40 eV, direct. That is in the zone of the magnetic cell, which is twice as large as the crystal's primitive cell and folds its bands. r²SCAN+U's own gap is 0.64 eV, and its least direct gap is 0.66 eV.", "Moments in CAM-B3LYP: Ti7 0.61 (0.51 before), Ti5 0.63 (0.56 before), Ti1 0.68 (0.61 before), Ti2 0.66 (0.60 before) μB, with a net moment of 0.00 μB per formula unit."]}, "run_times": {"this_calculation": ["CAM-B3LYP single point (44 atoms, 18 k-points, spin-polarised): 57 min on 16 vCPUs (AMD EPYC).", "The DFT code, double-range-separated hybrid single point with band energies (44 atoms, 18 k-points, bands at 8 k-points, spin-polarised): 15 min on 32 vCPUs (AMD EPYC).", "Together these used 23 vCPU-hours."]}}